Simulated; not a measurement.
{"material": "amorphous Al₆₈B₁₇Ca₁₅ oxide", "family": "silicate glasses and oxynitrides", "design": {"base": "Al", "second": "Ca", "second_percent": 15, "third": "B", "third_percent": 17, "fourth": null, "fourth_percent": 0, "nitrogen": 0}, "nominal_atomic_percent": {"Al": 28.04, "B": 7.01, "Ca": 6.19, "O": 58.76}, "method": "One cell of this glass, which learned potentials quenched from the melt and DFT then relaxed. One cell's values scatter about the glass's. Springs kept the hot anions from pairing. So fast a quench leaves more disorder than a real glass has, and the composition may really crystallise or unmix. VASP then calculated the cells in r²SCAN+rVV10 at one k-point, without spin. A cell counts as relaxed if no force is over 0.15 eV/Å. A learned potential proposes how the ions follow a strain or a field, and directions in which it slides are pinned. That can leave one cell's modulus a fifth too high. The moduli are Voigt's averages, an upper bound. Neighbours are counted within 1.32 times the cation's usual distance to its three nearest anions, and their means are over the cations. The mean bond length averages each kind of bond's median. The formation energy is from the elements' crystals and molecules, whose runs had their own cutoff and k-meshes, with no correction. The electrons' responses are plain r²SCAN's. The spectrum is of independent electrons on a finer mesh, with the empty bands raised by HSE06's shift. Tauc's line is fitted where α is 30,000 to 200,000 per cm, and no gap is given where it ends well below the cells' lowest transitions. The index is at 633 nm, from ε∞ in a finite field, with that spectrum's dispersion.", "check_against_measurements": {"summary": "Against measurements on dense films and bulk glasses of oxides and oxynitrides, this method's mean error, and its root-mean-square error in a change, were: density 1% low and 5% (45 cases); Young's modulus 18% low and 21% (29 cases); index 1% high and 3% (34 cases); dielectric constant κ 3% low and 37% (76 cases); Tauc gap 13% low and 23% (31 cases, and 1 with no value). Over amorphous materials of all sorts, they were 1% high and 2% for 50 bond lengths, and 1% high and 13% for 53 coordination numbers. No formation energy or thermal conductivity was compared.", "properties": {"density": {"bar": "met", "least_change_taken_as_resolved": "12%"}, "Young's modulus": {"bar": "missed, with an error in a change of 21% (23% among films), against a bar of 11% and 64% for predicting no change", "least_change_taken_as_resolved": "26%"}, "refractive index": {"bar": "missed, with an error in a change of 4.1% among films, against a bar of 3.5% and 19% for predicting no change", "least_change_taken_as_resolved": "7%"}, "dielectric constant κ": {"bar": "missed, with an error in a change of 37% (45% among films), against a bar of 15% and 90% for predicting no change", "least_change_taken_as_resolved": "45%"}, "Tauc gap": {"bar": "missed, with an error in a change of 23%, against a bar of 9% and 39% for predicting no change", "least_change_taken_as_resolved": "26%"}, "mean bond length": {"bar": "missed, with an error in a change of 2.7% among films, against a bar of 2% and 22% for predicting no change", "least_change_taken_as_resolved": "4%"}, "mean coordination number": {"bar": "missed, with an error in a change of 13% (15% among films), against a bar of 10% and 69% for predicting no change", "least_change_taken_as_resolved": "17%"}}}, "atoms_in_the_cell": {"Al": 27, "B": 7, "Ca": 6, "O": 57}, "density_g_per_cm3": 2.785, "youngs_modulus_gpa": 93.449, "mean_coordination": 4.325, "mean_bond_length_angstrom": 1.84, "formation_energy_ev_per_atom": -3.129, "static_dielectric_constant": 6.981, "refractive_index": 1.623, "tauc_gap_ev": 5.909, "bulk_modulus_gpa": 76.877, "shear_modulus_gpa": 36.014, "electronic_dielectric_constant": 2.595, "hse06_gap_between_levels_at_gamma_ev": 5.745, "failures": [], "structure_from_the_learned_potential": {"cubic_cell_side_angstrom": 10.528, "positions_angstrom": {"Al": [[0.439, 2.615, 5.406], [8.801, 0.677, 5.764], [4.266, 4.282, 3.748], [3.519, 8.095, 7.261], [1.032, 5.411, 3.86], [5.501, 4.27, 6.623], [9.282, 0.075, 1.307], [7.531, 6.437, 6.439], [3.11, 6.699, 4.426], [1.588, 2.208, 8.276], [3.337, 5.111, 1.178], [3.524, 1.094, 3.444], [2.795, 3.596, 5.779], [3.721, 9.256, 4.366], [6.937, 8.736, 0.368], [10.313, 4.153, 9.031], [0.62, 0.127, 3.852], [6.787, 4.727, 2.058], [8.432, 2.753, 0.317], [9.256, 0.874, 8.84], [3.302, 2.026, 0.397], [9.337, 7.396, 8.924], [9.328, 6.284, 1.91], [3.448, 6.995, 9.875], [3.129, 4.836, 8.537], [7.531, 1.924, 3.074], [8.231, 3.534, 6.828]], "B": [[1.435, 8.634, 8.568], [7.68, 6.926, 3.932], [4.584, 7.688, 1.975], [5.317, 8.894, 8.999], [5.896, 2.355, 0.945], [0.666, 6.366, 0.007], [7.095, 4.533, 4.43]], "Ca": [[6.574, 5.735, 9.574], [1.564, 10.085, 0.506], [0.052, 8.196, 6.107], [6.151, 1.119, 8.413], [0.568, 3.061, 1.918], [6.801, 9.45, 3.497]], "O": [[2.34, 10.304, 4.136], [7.885, 5.668, 1.111], [4.744, 9.242, 7.817], [5.802, 8.201, 1.72], [2.435, 1.359, 9.543], [7.288, 7.579, 5.071], [7.908, 1.677, 9.625], [9.3, 2.43, 5.916], [7.962, 4.848, 5.549], [7.837, 9.712, 1.494], [8.676, 7.381, 3.172], [3.821, 6.977, 1.129], [1.825, 2.198, 6.496], [9.893, 3.638, 0.135], [1.939, 8.877, 7.318], [6.015, 1.725, 2.144], [8.817, 4.413, 8.165], [7.916, 7.682, 9.873], [4.182, 5.143, 9.948], [6.917, 5.8, 3.602], [8.868, 7.139, 7.253], [6.815, 3.437, 0.713], [3.009, 0.946, 1.766], [6.094, 9.764, 9.706], [0.085, 8.585, 8.662], [8.811, 1.78, 1.808], [3.506, 2.725, 4.251], [3.669, 5.2, 5.215], [1.36, 6.955, 4.613], [1.957, 5.943, 0.041], [3.996, 7.867, 3.239], [1.575, 3.996, 8.576], [1.156, 4.213, 5.175], [3.158, 6.552, 8.061], [5.011, 2.083, 10.494], [2.679, 5.33, 3.004], [6.595, 2.981, 7.148], [8.38, 0.275, 7.406], [5.118, 7.654, 9.547], [7.721, 0.792, 4.368], [4.829, 10.513, 4.004], [10.43, 6.016, 9.408], [10.016, 0.144, 10.258], [2.636, 3.491, 1.038], [3.737, 7.988, 5.557], [2.311, 8.467, 9.638], [7.581, 3.657, 3.368], [10.279, 5.052, 2.784], [5.789, 4.084, 4.84], [0.593, 1.875, 3.859], [0.037, 7.095, 0.958], [4.988, 4.67, 2.176], [3.886, 3.795, 7.261], [10.39, 2.153, 8.412], [0.133, 10.161, 2.275], [10.136, 10.196, 5.213], [6.143, 5.786, 7.282]]}}, "structure_relaxed_by_dft": {"cubic_cell_side_angstrom": 10.527, "positions_angstrom": {"Al": [[0.432, 2.622, 5.399], [8.806, 0.675, 5.765], [4.263, 4.282, 3.743], [3.519, 8.094, 7.267], [1.028, 5.425, 3.858], [5.499, 4.256, 6.624], [9.293, 0.079, 1.309], [7.528, 6.431, 6.453], [3.115, 6.698, 4.429], [1.585, 2.209, 8.271], [3.335, 5.102, 1.178], [3.548, 1.091, 3.438], [2.791, 3.592, 5.772], [3.726, 9.256, 4.373], [6.948, 8.735, 0.377], [10.314, 4.155, 9.025], [0.633, 0.136, 3.855], [6.787, 4.726, 2.059], [8.441, 2.762, 0.314], [9.259, 0.876, 8.84], [3.306, 2.017, 0.394], [9.333, 7.395, 8.921], [9.318, 6.306, 1.908], [3.439, 6.989, 9.881], [3.133, 4.831, 8.529], [7.538, 1.916, 3.072], [8.233, 3.531, 6.827]], "B": [[1.427, 8.637, 8.569], [7.664, 6.924, 3.935], [4.59, 7.682, 1.975], [5.314, 8.899, 9.005], [5.903, 2.353, 0.941], [0.662, 6.37, 0.011], [7.09, 4.527, 4.432]], "Ca": [[6.566, 5.734, 9.586], [1.566, 10.072, 0.517], [0.056, 8.196, 6.117], [6.16, 1.113, 8.414], [0.568, 3.081, 1.921], [6.814, 9.444, 3.491]], "O": [[2.352, 10.315, 4.133], [7.875, 5.682, 1.116], [4.737, 9.255, 7.822], [5.808, 8.201, 1.715], [2.433, 1.362, 9.539], [7.275, 7.569, 5.084], [7.912, 1.688, 9.622], [9.297, 2.428, 5.915], [7.961, 4.849, 5.554], [7.848, 9.717, 1.495], [8.649, 7.399, 3.166], [3.829, 6.962, 1.132], [1.815, 2.199, 6.49], [9.898, 3.654, 0.137], [1.938, 8.878, 7.319], [6.02, 1.721, 2.142], [8.816, 4.417, 8.162], [7.912, 7.685, 9.869], [4.174, 5.137, 9.944], [6.906, 5.795, 3.601], [8.87, 7.138, 7.251], [6.824, 3.44, 0.716], [3.031, 0.928, 1.759], [6.096, 9.764, 9.721], [0.075, 8.588, 8.659], [8.812, 1.78, 1.8], [3.508, 2.72, 4.244], [3.664, 5.193, 5.213], [1.363, 6.963, 4.618], [1.952, 5.939, 0.06], [4.01, 7.862, 3.246], [1.574, 4.0, 8.571], [1.152, 4.218, 5.167], [3.146, 6.548, 8.061], [5.015, 2.082, 10.487], [2.673, 5.329, 3.0], [6.6, 2.971, 7.139], [8.387, 0.274, 7.409], [5.109, 7.651, 9.543], [7.738, 0.782, 4.361], [4.844, 10.508, 4.01], [10.431, 6.02, 9.403], [10.021, 0.151, 10.259], [2.637, 3.479, 1.041], [3.736, 7.984, 5.563], [2.307, 8.458, 9.641], [7.579, 3.648, 3.37], [10.269, 5.078, 2.782], [5.782, 4.08, 4.839], [0.584, 1.883, 3.85], [0.027, 7.112, 0.954], [4.985, 4.661, 2.173], [3.883, 3.787, 7.256], [10.387, 2.166, 8.42], [0.14, 10.163, 2.28], [10.154, 10.203, 5.221], [6.137, 5.771, 7.287]]}}, "run_times": ["melt and quench on the learned potential PET-MAD-S 1.6 (with VASP's single points, to correct its pressure), 6 runs (97 to 104 atoms): 6,217 to 15,962 s each on 4 vCPUs (AMD EPYC).", "r²SCAN+rVV10 relaxation in VASP, 6 runs (97 to 104 atoms): 236 to 1,252 s each on 16 vCPUs (AMD EPYC).", "r²SCAN response to a field in VASP, 4 runs (97 to 102 atoms): 1,057 to 1,436 s each on 16 vCPUs (AMD EPYC).", "r²SCAN+rVV10 force constants in VASP, 4 runs (97 to 102 atoms): 419 to 794 s each on 16 vCPUs (AMD EPYC, Intel Xeon).", "r²SCAN+rVV10 elastic constants in VASP, 5 runs (97 to 104 atoms): 838 to 1,171 s each on 16 vCPUs (AMD EPYC).", "HSE06 levels in VASP, 4 runs (97 to 102 atoms): 102 to 184 s each on 16 vCPUs (AMD EPYC).", "r²SCAN optical spectrum in VASP, 4 runs (97 to 102 atoms): 313 to 749 s each on 16 vCPUs (AMD EPYC, Intel Xeon).", "r²SCAN+rVV10 elastic constants in VASP, with no result: 692 s on 16 vCPUs (AMD EPYC)."]}